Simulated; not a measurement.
{"formula": "Ca2Pt4SnSb3", "space_group": "P-4m2", "property": "plasma frequency and Fermi velocity", "method": {"name": "r²SCAN", "program": "The DFT code and BoltzTraP2 26.3.1", "known_error": "In our tests on 28 metals, its plasma frequencies missed the measured ones by 13% in the median and were mostly too high, most of all in the magnets Fe and FeSn, at 1.7 and 2.6 times the measured."}, "notes": ["BoltzTraP2 interpolated the bands from 594 irreducible k-points. The sums over the Fermi surface are at 300 K, without spin–orbit coupling. The plasma frequency is Drude's, unscreened. All electrons are taken to have one mean free path λ, which isn't calculated. Correlations that make electrons heavier are left out."], "structure": {"cell": {"a": 4.572, "c": 10.76}, "sites": [["Ca", "2g", 0, 0.5, 0.2333], ["Pt", "1a", 0, 0, 0], ["Pt", "1b", 0.5, 0.5, 0], ["Pt", "2g", 0, 0.5, 0.6304], ["Sn", "1c", 0.5, 0.5, 0.5], ["Sb", "1d", 0, 0, 0.5], ["Sb", "2g", 0, 0.5, 0.8708]], "relaxed_in": "r²SCAN", "starting_structure": "a calculated one from the Alexandria database"}, "values": {"plasma_frequency_eV": 4.68, "rms_fermi_velocity_1e5_m_per_s": 6.26, "resistivity_times_mean_free_path_1e-16_ohm_m2": 14.9, "lowest_plasma_frequency_eV": 3.99, "highest_plasma_frequency_eV": 4.99, "resistivity_times_mean_free_path_along_best_axis_1e-16_ohm_m2": 13.5, "resistivity_times_mean_free_path_along_worst_axis_1e-16_ohm_m2": 18.8}, "ground_state": {"method": "r²SCAN", "program": "dft", "energy_above_hull_meV_per_atom": 93, "magnetic_order": "none"}, "notes_on_the_results": {"notes": ["The plasma frequency is 4.99 eV in the ab plane and 3.99 along c, with a root mean square of 4.68. On their own k-mesh, these sums have 0.48 states per eV and atom at the Fermi level.", "The resistivity times λ is 13.5 × 10⁻¹⁶ Ω m² in the ab plane and 18.8 along c, with a harmonic mean of 14.9."]}, "run_times": {"this_property": ["r²SCAN single point with band energies (10 atoms, 196 k-points, bands at 40 k-points): 53 s on 4 vCPUs (Intel Xeon).", "r²SCAN single point with band energies, 6 runs (10 atoms, 196 k-points): from 41 s (bands at 105 k-points) to 84 s (bands at 320 k-points) on 16 vCPUs (Intel Xeon), summing to 5.1 min.", "BoltzTraP2, band interpolation and Boltzmann transport, 4 runs (10 atoms, 6 bands): from 4 s (40 irreducible k-points) to 13 s (594 irreducible k-points) on 4 vCPUs (AMD EPYC), summing to 29 s.", "Together these used 88 vCPU-minutes."]}}